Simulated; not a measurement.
{"formula": "Ba2Zr6BCl17", "space_group": "I4/m", "property": "band gap under pressure", "method": {"name": "r²SCAN+rVV10, from cells of slightly less and more volume with the shape and atoms relaxed, at 0 K", "program": "dft", "known_error": "In our tests of r²SCAN on nine mostly stiff crystals without moments, the gap's dE/d ln V was on average 1.0 eV from the measured one and its dE/dP 7 meV per GPa, though a soft crystal's error per GPa can be many times that."}, "notes": ["The remaining notes are on the crystal's structure and ground state.", "The gap of a halide in r²SCAN+rVV10 is typically 25 to 35% too narrow, by our tests."], "caution": "Some of these results are doubtful; see the notes after them.", "values": {"gap_slope_with_pressure_meV_per_GPa": 5.1, "gap_slope_with_log_volume_eV": -0.13, "least_direct_gap_slope_with_log_volume_eV": 0.35, "hydrostatic_bulk_modulus_GPa": 24.7}, "structure": {"cell": {"a": 11.404, "c": 9.893}, "sites": [["Ba", "4d", 0, 0.5, 0.25], ["Zr", "4e", 0, 0, 0.2342], ["Zr", "8h", 0.0741, 0.187, 0], ["B", "2a", 0, 0, 0], ["Cl", "2b", 0, 0, 0.5], ["Cl", "8h", 0.1249, 0.7106, 0], ["Cl", "8h", 0.1444, 0.4093, 0], ["Cl", "16i", 0.0827, 0.2088, 0.2557]], "relaxed_in": "r²SCAN+rVV10", "starting_structure": "a measured one from the Crystallography Open Database"}, "ground_state": {"method": "r²SCAN+rVV10", "program": "dft", "energy_above_hull_meV_per_atom": 0, "band_gap_eV": 1.26, "magnetic_order": "none"}, "notes_on_the_results": {"notes": ["With 2% less and more volume (steps of 0.02 in ln V), and the shape and atoms relaxed, the pressure changes by +0.54 and −0.45 GPa, which is a bulk modulus of 24.7 GPa. Each 1% of volume changes a by 0.40% and c by 0.21%.", "The r²SCAN+rVV10 gap changes by +3 meV when squeezed and by −2 meV when stretched, so dE/d ln V is −0.13 eV and dE/dP is 5.1 meV per GPa.", "The least direct gap changes by −6 meV when squeezed and by +7 meV when stretched, so its dE/d ln V is 0.35 eV and its dE/dP is −14.1 meV per GPa.", "A slope of under 1 eV in the volume is within the method's error, so even its sign is unsure."]}, "run_times": {"this_property": ["r²SCAN+rVV10 relaxation in a fixed cell, 7 runs (26 atoms, 4×4×4 k-mesh): from 19 s (3 steps) to 34 s (5 steps) on 16 vCPUs (AMD EPYC), summing to 2.9 min.", "r²SCAN+rVV10 single point with band energies, 3 runs (26 atoms, 3×3×3 k-mesh, bands at 33 k-points): 15 to 17 s each on 16 vCPUs (AMD EPYC), summing to 49 s.", "Together these used 59 vCPU-minutes."]}}